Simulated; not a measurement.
{"formula": "Ba3ZnON2", "space_group": "P4/mmm", "property": "point defect", "of": {"defect": "O on N's site"}, "method": {"name": "r²SCAN supercell at one k-point, searched from several starting structures in PBEsol, relaxed in VASP, given its energies by single points in our DFT code, corrected for its size, and set against HSE06's band edges", "program": "VASP 6.6.1 for the supercells' structures, with our DFT code for their energies, our DFT code for the band edges and the permittivity, and pydefect 0.10.1 for the correction", "known_error": "This sort of defect wasn't checked systematically, but donors' levels deeper than 0.1 eV were 0.4 eV from measured ones on average, and anion vacancies' 0.6 eV; formation energies were 0.5 eV off for Schottky and Frenkel pairs, nearly all in halides, and a like calculation of neutral oxygen vacancies was 0.8 eV off. All those tests but the oxygen vacancies' had VASP's energies for the supercells, and not our DFT code's. The cells weren't relaxed again in our DFT code, which would usually change the energies only slightly."}, "notes": ["Charges from +1 to −1 were calculated, in a supercell of 56 atoms whose images lie 11.6 Å apart. There, at one mean-value k-point, away from Γ, VASP relaxed nine defect structures with PBEsol, and then, with r²SCAN, the best at each charge that the defect held. A relaxation stops, often at its first step in the second functional, once it is predicted to gain under 4 meV more in the first or 8 meV in the second, and that gain is counted. One that runs out of steps may have up to 50 meV left. The size correction (after Kumagai and Oba) uses a static permittivity of 53 to 56 by axis.", "Only the nearest neighbours are listed, so longer bonds may be left out."], "caution": "Some of these results are doubtful; see the notes after them.", "values": {"host_band_gap_eV": 1.29, "stable_charges": [1, 0], "further_charges_may_be_stable": true, "transition_levels": [{"charges": "+1/0", "above_valence_band_eV": 1.29, "below_conduction_band_eV": 0.0, "kind": "shallow donor"}], "formation_energy_with_fermi_level_at_valence_band_top_eV": {"+1": -0.4, "0": 0.89}, "formation_energy_with_fermi_level_in_mid_gap_eV": 0.24, "growth_for_these_energies": {"favours_the_defect": "most", "chemical_potentials_from_elements_at_0_K_eV": {"O": -5.13, "N": -1.03}, "in_equilibrium_with": ["the phases into which the crystal would decompose, in its place", "N₂ gas at 1000 K and 1 bar", "solid BaO from the Materials Project", "solid Ba₂ZnN₂ from the Materials Project", "solid BaZn₅ from the Materials Project"]}}, "structure": {"cell": {"a": 4.107, "c": 9.167}, "sites": [["Ba", "1a", 0, 0, 0], ["Ba", "2h", 0.5, 0.5, 0.2818], ["Zn", "1b", 0, 0, 0.5], ["O", "1c", 0.5, 0.5, 0], ["N", "2g", 0, 0, 0.3011]], "relaxed_in": "r²SCAN", "starting_structure": "a calculated one from the Materials Project"}, "ground_state": {"method": "r²SCAN", "program": "our DFT code", "energy_above_hull_meV_per_atom": 9, "magnetic_order": "none"}, "notes_on_the_results": {"notes": ["Aligned by the mean electrostatic potential, HSE06's valence-band top lies 0.48 eV below r²SCAN's, and its conduction-band bottom 0.21 eV above r²SCAN's, whose gap is 0.60 eV with the supercell's settings. Unless it is said below, a deep level stays put while those edges move, so its depth changes by that edge's shift.", "The formation energies and levels are from single points in our DFT code with r²SCAN, at the same k-point, on the structures that VASP relaxed: the perfect cell's and the defect's at a charge of +1. The elements' energies are our DFT code's too, as the chemical potentials are. The structures, the spins, the orbitals that decide which states count and the band masses are VASP's. So are r²SCAN's own gap and band edges above.", "The level (+1/0) is shallow: no deeper state of its electron was found by a search that began in PBEsol, and a hydrogen-like model with a calculated band mass of 0.57 free-electron masses binds it by under 0.01 eV.", "At a charge of +1, it has 1 Zn at 1.82 Å, where N had 1 Zn at 1.82 Å.", "These energies put the crystal 9 meV per atom above its competing phases of other formulas, which is within the functional's error, so it is taken as level with them, which narrows the chemical potentials' range or fixes them.", "At a charge of −1 the extra electrons spread widely from each of the search's usual starting structures that settled in PBEsol, whose conduction band lies too low. So three distorted starting structures were relaxed again at a k-point where that band lies 0.27 eV higher. None gave a settled structure with those electrons localised in the gap. A DX centre isn't ruled out.", "N₂ and O₂ are taken as no richer than at 1000 K and 1 bar, and all else is at 0 K. With the Fermi level less than 0.40 eV above the valence-band top its energy is below zero, so it would form until it had pushed the Fermi level back.", "The remaining notes are on the crystal's structure and ground state.", "At its size, the gap in r²SCAN is typically 20 to 40% too narrow, by our tests, and can be under half the real one."]}, "run_times": {"this_property": ["Our DFT code, r²SCAN single point (7 atoms, 64 k-points): 7 s on 4 vCPUs (Intel Xeon).", "Our DFT code, HSE06 single point with band energies (7 atoms, 147 k-points, bands at 2 k-points): 57 s on 16 vCPUs (Intel Xeon).", "Our DFT code, r²SCAN single point with band energies (7 atoms, 128 k-points, bands at 4 k-points): 9 s on 4 vCPUs (Intel Xeon).", "Our DFT code, r²SCAN DFPT Γ-point phonons, permittivity and Born charges with their ground state (7 atoms, 256 k-points, further k-points of its own for the field's response): 50 s on 16 vCPUs (AMD EPYC).", "Our DFT code, r²SCAN DFPT Γ-point phonons with their ground state (7 atoms, 968 k-points): 51 s on 16 vCPUs (AMD EPYC).", "pydefect, finite-size charge corrections, 8 runs: 1 to 3 s each on 4 vCPUs (AMD EPYC), summing to 16 s.", "Our DFT code, r²SCAN single point, 2 runs (56 atoms, 1 k-point): 14 s (charged cell) and 75 s on 4 vCPUs (Intel Xeon).", "Its runs, timed or not, include those on the perfect crystal, and any on an element, but not those behind its hull of competing phases."]}}